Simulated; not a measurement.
{"series": "A molecule breaks one of a surface atom's bonds (the etchant: CH₃F; the proton's relay: none; the surface: β-Si₃N₄(0001) with 6.0 NH₂ and 6.0 NH per nm²; the site: 1; the atom's end groups at first: F; the kind of bond: one to the solid; the earlier steps' gas: HF)", "what_changes": "the number of earlier steps on that atom", "about": "These values are gathered from the members' own records, and the series may have further members that aren't given here. A pair of members is compared in the methods that have both. The methods disagree on it if two put it in opposite orders, each by more than any stated margin, and it's otherwise too close to tell if one is within that margin. Signs are counted likewise. A percentage is null where the mean size is within the margin. Agreement between methods doesn't show that they're right.", "quantities": [{"quantity": "the adsorption energy, in eV", "methods_and_checks": [{"for": ["0, (*N)₂(*NH)SiF, bond to *NH (a back bond)"], "about": "Plane-wave PAW DFT on slabs in VASP 6.6.1, with no zero-point terms. A learned potential proposed the structures, r²SCAN+rVV10 converged them, and any other method is a single point on those. Where 17 saddles from the same search were set against experiments, mostly for small molecules on silicon and metals, r²SCAN+rVV10's energy from the gas was off by 0.38 eV on average (70% of their mean size), and too low in 16. Against seven measured activation energies of eliminations from silanes, halodisilanes and germanes in the gas, r²SCAN+rVV10 with zero-point terms was off by 0.18 eV on average (8%), and missed our mark on the changes between like reactions (0.28 eV off, or about 100% of their mean size). On those molecules ωB97M-V (7%) and CCSD(T) (5%) met our marks. The highest step of one atom's removal didn't predict the measured activation energies of eight whole etches of Si and SiO₂, and missed our mark. Three of those, all by halogens or their atoms, had a stage for which no path to a stable product was found, and the other five were off by 0.8 eV on average (about 80%). These checks, and any counts of repeated searches, are from calculations in our DFT code, another code. The quickest 26 of 28 steps that were searched afresh in both codes had the same sort of outcome, though in one a search found only a part of the path. Their r²SCAN+rVV10 barriers and other energies differed by a mean 0.018 eV (under 2%), and by at most 0.05 eV but for two reaction energies (0.13 and 0.28 eV), whose searches probably found different products. The other 2 weren't compared. RPBE has no dispersion term, so can put a state that dispersion binds, as it does a large adsorbed molecule, far too high. The methods' agreement is therefore also counted without it."}, {"for": ["1, (*N)₂SiF₂, bond to *N (a back bond)", "2, (*N)SiF₃, bond to *N (a back bond)"], "about": "Plane-wave PAW DFT on slabs in VASP 6.6.1, with no zero-point terms. A learned potential proposed the structures, r²SCAN+rVV10 converged them, and any other method is a single point on those. Where 17 saddles from the same search were set against experiments, mostly for small molecules on silicon and metals, r²SCAN+rVV10's energy from the gas was off by 0.38 eV on average (70% of their mean size), and too low in 16. Against seven measured activation energies of eliminations from silanes, halodisilanes and germanes in the gas, r²SCAN+rVV10 with zero-point terms was off by 0.18 eV on average (8%), and missed our mark on the changes between like reactions (0.28 eV off, or about 100% of their mean size). On those molecules ωB97M-V (7%) and CCSD(T) (5%) met our marks. The highest step of one atom's removal didn't predict the measured activation energies of eight whole etches of Si and SiO₂, and missed our mark. Three of those, all by halogens or their atoms, had a stage for which no path to a stable product was found, and the other five were off by 0.8 eV on average (about 80%). These checks, and any counts of repeated searches, are from calculations in our DFT code, another code. The quickest 26 of 28 steps that were searched afresh in both codes had the same sort of outcome, though in one a search found only a part of the path. Their r²SCAN+rVV10 barriers and other energies differed by a mean 0.018 eV (under 2%), and by at most 0.05 eV but for two reaction energies (0.13 and 0.28 eV), whose searches probably found different products. The other 2 weren't compared. RPBE has no dispersion term, so can put a state that dispersion binds, as it does a large adsorbed molecule, far too high. The methods' agreement is therefore also counted without it. A value “on a cluster” is a hybrid's on the slab, corrected to the named method on a cluster that is cut from it, and so isn't independent of that hybrid's."}], "members": [{"member": "0, (*N)₂(*NH)SiF, bond to *NH (a back bond)", "note": "Its own record lists a doubt. The bond may stay as a dative one, so this is an addition across it.", "r²SCAN+rVV10": -0.29, "HSE06-D3(BJ)": -0.26, "rev-vdW-DF2": -0.25, "RPBE": 0.04}, {"member": "1, (*N)₂SiF₂, bond to *N (a back bond)", "note": "Its own record lists a doubt. Its path starts with one bond already parted, for which no saddle was located.", "r²SCAN+rVV10": -0.33, "HSE06-D3(BJ)": -0.28, "rev-vdW-DF2": -0.29, "RPBE": 0.04, "ωB97M-V on a cluster": -0.3}, {"member": "2, (*N)SiF₃, bond to *N (a back bond)", "note": "Its own record lists a doubt. It counts from a form of the surface 0.13 eV below the prepared one.", "r²SCAN+rVV10": -0.32, "CCSD(T) on a cluster": -0.27, "HSE06-D3(BJ)": -0.27, "rev-vdW-DF2": -0.27, "RPBE": 0.03, "ωB97M-V on a cluster": -0.28}], "agreement": {"margin": 0.03, "all methods but RPBE and ωB97M-V on a cluster and CCSD(T) on a cluster": {"on_each_member's_sign": {"agree": 3, "disagree": 0}, "on_each_pair's_order": {"agree": 0, "disagree": 0, "too_close_to_tell": 3}}, "all methods": {"on_each_member's_sign": {"agree": 0, "disagree": 2, "too_close_to_tell": 1}, "on_each_pair's_order": {"agree": 0, "disagree": 0, "too_close_to_tell": 3}}, "HSE06-D3(BJ) against r²SCAN+rVV10": {"on_each_member's_sign": {"agree": 3, "disagree": 0}, "on_each_pair's_order": {"agree": 0, "disagree": 0, "too_close_to_tell": 3}, "mean_difference": 0.0433, "mean_absolute_difference_as_percent_of_the_mean_size": 13.8, "mean_absolute_difference_in_changes_between_members_as_percent_of_their_mean_size": null}, "rev-vdW-DF2 against r²SCAN+rVV10": {"on_each_member's_sign": {"agree": 3, "disagree": 0}, "on_each_pair's_order": {"agree": 1, "disagree": 0, "too_close_to_tell": 2}, "mean_difference": 0.0433, "mean_absolute_difference_as_percent_of_the_mean_size": 13.8, "mean_absolute_difference_in_changes_between_members_as_percent_of_their_mean_size": null}, "RPBE against r²SCAN+rVV10": {"on_each_member's_sign": {"agree": 0, "disagree": 2, "too_close_to_tell": 1}, "on_each_pair's_order": {"agree": 0, "disagree": 0, "too_close_to_tell": 3}, "mean_difference": 0.35, "mean_absolute_difference_as_percent_of_the_mean_size": 111.7, "mean_absolute_difference_in_changes_between_members_as_percent_of_their_mean_size": null}, "ωB97M-V on a cluster against r²SCAN+rVV10": {"on_each_member's_sign": {"agree": 2, "disagree": 0}, "on_each_pair's_order": {"agree": 0, "disagree": 0, "too_close_to_tell": 1}, "mean_difference": 0.035, "mean_absolute_difference_as_percent_of_the_mean_size": 10.8, "mean_absolute_difference_in_changes_between_members_as_percent_of_their_mean_size": null}}}, {"quantity": "the reaction energy, in eV", "methods_and_checks": [{"for": ["0, (*N)₂(*NH)SiF, bond to *NH (a back bond)"], "about": "Plane-wave PAW DFT on slabs in VASP 6.6.1, with no zero-point terms. A learned potential proposed the structures, r²SCAN+rVV10 converged them, and any other method is a single point on those. Where 17 saddles from the same search were set against experiments, mostly for small molecules on silicon and metals, r²SCAN+rVV10's energy from the gas was off by 0.38 eV on average (70% of their mean size), and too low in 16. Against seven measured activation energies of eliminations from silanes, halodisilanes and germanes in the gas, r²SCAN+rVV10 with zero-point terms was off by 0.18 eV on average (8%), and missed our mark on the changes between like reactions (0.28 eV off, or about 100% of their mean size). On those molecules ωB97M-V (7%) and CCSD(T) (5%) met our marks. The highest step of one atom's removal didn't predict the measured activation energies of eight whole etches of Si and SiO₂, and missed our mark. Three of those, all by halogens or their atoms, had a stage for which no path to a stable product was found, and the other five were off by 0.8 eV on average (about 80%). These checks, and any counts of repeated searches, are from calculations in our DFT code, another code. The quickest 26 of 28 steps that were searched afresh in both codes had the same sort of outcome, though in one a search found only a part of the path. Their r²SCAN+rVV10 barriers and other energies differed by a mean 0.018 eV (under 2%), and by at most 0.05 eV but for two reaction energies (0.13 and 0.28 eV), whose searches probably found different products. The other 2 weren't compared. RPBE has no dispersion term, so can put a state that dispersion binds, as it does a large adsorbed molecule, far too high. The methods' agreement is therefore also counted without it."}, {"for": ["1, (*N)₂SiF₂, bond to *N (a back bond)", "2, (*N)SiF₃, bond to *N (a back bond)"], "about": "Plane-wave PAW DFT on slabs in VASP 6.6.1, with no zero-point terms. A learned potential proposed the structures, r²SCAN+rVV10 converged them, and any other method is a single point on those. Where 17 saddles from the same search were set against experiments, mostly for small molecules on silicon and metals, r²SCAN+rVV10's energy from the gas was off by 0.38 eV on average (70% of their mean size), and too low in 16. Against seven measured activation energies of eliminations from silanes, halodisilanes and germanes in the gas, r²SCAN+rVV10 with zero-point terms was off by 0.18 eV on average (8%), and missed our mark on the changes between like reactions (0.28 eV off, or about 100% of their mean size). On those molecules ωB97M-V (7%) and CCSD(T) (5%) met our marks. The highest step of one atom's removal didn't predict the measured activation energies of eight whole etches of Si and SiO₂, and missed our mark. Three of those, all by halogens or their atoms, had a stage for which no path to a stable product was found, and the other five were off by 0.8 eV on average (about 80%). These checks, and any counts of repeated searches, are from calculations in our DFT code, another code. The quickest 26 of 28 steps that were searched afresh in both codes had the same sort of outcome, though in one a search found only a part of the path. Their r²SCAN+rVV10 barriers and other energies differed by a mean 0.018 eV (under 2%), and by at most 0.05 eV but for two reaction energies (0.13 and 0.28 eV), whose searches probably found different products. The other 2 weren't compared. RPBE has no dispersion term, so can put a state that dispersion binds, as it does a large adsorbed molecule, far too high. The methods' agreement is therefore also counted without it. A value “on a cluster” is a hybrid's on the slab, corrected to the named method on a cluster that is cut from it, and so isn't independent of that hybrid's."}], "members": [{"member": "0, (*N)₂(*NH)SiF, bond to *NH (a back bond)", "note": "Its own record lists a doubt. The bond may stay as a dative one, so this is an addition across it.", "r²SCAN+rVV10": 1.34, "HSE06-D3(BJ)": 1.47, "rev-vdW-DF2": 1.42, "RPBE": 2.47}, {"member": "1, (*N)₂SiF₂, bond to *N (a back bond)", "note": "Its own record lists a doubt.", "r²SCAN+rVV10": -0.25, "HSE06-D3(BJ)": -0.06, "rev-vdW-DF2": -0.07, "RPBE": 1.21}, {"member": "2, (*N)SiF₃, bond to *N (a back bond)", "note": "Its own record lists a doubt. It counts from a form of the surface 0.13 eV below the prepared one. It's to the lowest product found. The path's own is -0.37 eV in r²SCAN+rVV10.", "r²SCAN+rVV10": -0.45, "HSE06-D3(BJ)": -0.39, "rev-vdW-DF2": -0.44, "RPBE": -0.61}], "agreement": {"margin": 0.03, "all methods but RPBE": {"on_each_member's_sign": {"agree": 3, "disagree": 0}, "on_each_pair's_order": {"agree": 3, "disagree": 0}}, "all methods": {"on_each_member's_sign": {"agree": 2, "disagree": 1}, "on_each_pair's_order": {"agree": 3, "disagree": 0}}, "HSE06-D3(BJ) against r²SCAN+rVV10": {"on_each_member's_sign": {"agree": 3, "disagree": 0}, "on_each_pair's_order": {"agree": 3, "disagree": 0}, "mean_difference": 0.127, "mean_absolute_difference_as_percent_of_the_mean_size": 18.6, "mean_absolute_difference_in_changes_between_members_as_percent_of_their_mean_size": 7.3}, "rev-vdW-DF2 against r²SCAN+rVV10": {"on_each_member's_sign": {"agree": 3, "disagree": 0}, "on_each_pair's_order": {"agree": 3, "disagree": 0}, "mean_difference": 0.09, "mean_absolute_difference_as_percent_of_the_mean_size": 13.2, "mean_absolute_difference_in_changes_between_members_as_percent_of_their_mean_size": 9.5}, "RPBE against r²SCAN+rVV10": {"on_each_member's_sign": {"agree": 2, "disagree": 1}, "on_each_pair's_order": {"agree": 3, "disagree": 0}, "mean_difference": 0.81, "mean_absolute_difference_as_percent_of_the_mean_size": 134.8, "mean_absolute_difference_in_changes_between_members_as_percent_of_their_mean_size": 90.5}}}]}